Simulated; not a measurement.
{"formula": "KTaSe3", "space_group": "P6_3mc", "property": "orbital make-up of the electronic states", "method": {"name": "r²SCAN+rVV10, with Löwdin's projections of the states", "program": "our DFT code", "known_error": "In our tests on 61 crystals, our DFT code and VASP agreed within 0.05 eV on a centre and 1 point on a share nine times in ten, but another choice of orbitals often changes a share by 10 to 60% of itself, and typically moves a centre by 0.1 eV, or by 0.3 for an early metal's d and 0.7 for a metal's p."}, "notes": ["Our DFT code projects the states on free atoms' orbitals, made orthogonal by Löwdin's method, and our own script averages over energy, so counts and shares are approximate.", "A shell's centre is the mean energy of the middle 80% of its filled states, over all its element's atoms, and its marks are the means around their 10% and 90% points. Its count includes its share of the bonds, so a formally empty shell has one too.", "Energies are from the Fermi level, and states are counted down to −17 eV. A shell may have gaps between its marks, so its centre is a mean and needn't be a level. Weight in a distant band can pull a mark far out, and the centre too.", "Densities of states are of both spins, and are converged to about 5%, except beside narrow peaks and in dips. Those at the Fermi level are averaged over about 0.1 eV, so beside a steep edge they take in its tail.", "The empty d shell of K isn't projected on, though those of Ca, Sr and Ba are. So the other atoms' figures take in part of that weight, and can read up to about a fifth higher than they would beside one of those three.", "The rest of the states lies in shells that aren't named, such as most elements' outer s, or in no orbital, as between the atoms. Most metals' empty p shells aren't projected on, so their neighbours' counts and shares take in part of that weight.", "These states are calculated without spin–orbit coupling, which would split Se 4p and Ta 5d."], "caution": "The crystal's structure or ground state is in some doubt; see the notes after the results.", "values": {"filled_shells": {"K 3p": {"electrons_per_atom": 6.0, "centre_eV": -14.08, "lower_mark_eV": -14.2, "upper_mark_eV": -13.9}, "Ta 5d": {"electrons_per_atom": 3.7, "centre_eV": null, "lower_mark_eV": null, "upper_mark_eV": -1.8}, "Se 4p": {"electrons_per_atom": 4.6, "centre_eV": -2.68, "lower_mark_eV": -4.5, "upper_mark_eV": -0.8}}, "states_at_the_fermi_level_per_eV_per_atom": 0.12, "mean_states_per_eV_per_atom_in_ranges_from_the_fermi_level": {"−1.5 to 0 eV": 0.5, "−0.3 to 0 eV": 0.1, "0 to 0.3 eV": 0.18, "0 to 1.5 eV": 0.24}, "shares_at_the_fermi_level_percent": {"Se 4p": 82, "Ta 5d": 16, "the rest": 2}, "states_at_the_fermi_level_per_eV_per_atom_of_its_element": {"Ta 5d": 0.095, "Se 4p": 0.16}}, "structure": {"cell": {"a": 7.238, "c": 6.094}, "sites": [["K", "2b", "1/3", "2/3", 0], ["Ta", "2a", 0, 0, 0.201], ["Se", "6c", 0.167, 0.833, 0.4899]], "relaxed_in": "r²SCAN+rVV10", "starting_structure": "a calculated one, made by putting other elements into a structure from the Materials Project or the Crystallography Open Database and relaxing it with the learned potential PET-OMat"}, "ground_state": {"method": "r²SCAN+rVV10", "program": "our DFT code", "energy_above_hull_meV_per_atom": 21, "magnetic_order": "none"}, "notes_on_the_results": {"notes": ["Part of Ta 5d lies far down, among the s bands, which pull its lower mark down to −9.4 eV, and can pull its centre too, which comes out at −3.66 eV, so neither is given as a value.", "Within 1.5 eV of the Fermi level the density of states, per eV and atom and averaged over about 0.1 eV, is highest (1.80) at the upper end of that range. Within 1.5 eV of the Fermi level it is lowest (0.10) at −0.05 eV.", "The remaining notes are on the crystal's structure and ground state.", "The crystal lies 21 meV per atom above another structure of this formula, one from our own calculations in space group Pnma.", "The ground state's bands, in r²SCAN+rVV10, touch or overlap only slightly, and that functional can close a real gap."]}, "run_times": {"this_property": ["Our DFT code, r²SCAN+rVV10 single point with density of states (10 atoms, 6×6×6 k-mesh, 11×11×11 k-mesh for the density of states): 55 s on 16 vCPUs (Intel Xeon)."]}}